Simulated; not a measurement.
{"formula": "Rb4GeSiO6", "space_group": "Cm", "property": "effective masses", "method": {"name": "r²SCAN without spin–orbit coupling or phonons, as the bare bands' conductivity masses, averaged over each edge's carriers at 300 K", "program": "The DFT code and BoltzTraP2 26.3.1", "known_error": "We have no test on bands as narrow as its holes', whose masses depend strongly on the functional, and whose real carriers often hop as small polarons, while in our tests the electrons' masses of 12 semiconductors were 8% off HSE06's."}, "notes": ["A carrier's mass is the harmonic mean over directions.", "The distance to the next band is the least at one k-point, among the states within 0.1 eV of the edge.", "A density-of-states mass gives the effective density of states at 300 K, and can lie under the conductivity mass where a band isn't parabolic.", "Values are capped at 50 mₑ. A heavier mass is only rough, and the interpolation's noise can make it far too light.", "Coordinates of k are in the reciprocal axes of the conventional cell.", "The remaining notes are on the crystal's structure and ground state.", "The gap in r²SCAN is typically 20 to 30% too narrow, by our tests."], "values": {"electron_mass_mₑ": 0.46, "electron_masses_by_direction_mₑ": {"at 2° from a": 0.44, "at 2° from the normal to the ab plane": 0.46, "along b": 0.47}, "electron_density_of_states_mass_mₑ": 0.45, "effective_density_of_conduction_states_at_300_K_per_cm3": 7.6e+18, "conduction_bottom_at": "Γ", "distance_to_the_next_conduction_band_eV": 2.26, "hole_mass_mₑ": "over 50", "hole_masses_by_direction_mₑ": {"at 12° from a": 34, "at 12° from the normal to the ab plane": "over 50", "along b": "over 50"}, "hole_density_of_states_mass_mₑ": 25, "effective_density_of_valence_states_at_300_K_per_cm3": 3.1e+21, "valence_top_at": "zone-boundary point k = (1, 0, −0.5)", "distance_to_the_next_valence_band_eV": 0.07}, "structure": {"cell": {"a": 11.541, "b": 6.032, "c": 8.114, "beta": 126.86}, "sites": [["Rb", "2a", 0, 0, 0], ["Rb", "2a", 0.1215, 0, 0.6754], ["Rb", "2a", 0.3706, 0, 0.5427], ["Rb", "2a", 0.7478, 0, 0.1281], ["Ge", "2a", 0.6764, 0, 0.5173], ["Si", "2a", 0.4374, 0, 0.1519], ["O", "2a", 0.2846, 0, 0.114], ["O", "2a", 0.437, 0, 0.9548], ["O", "2a", 0.6742, 0, 0.7263], ["O", "2a", 0.839, 0, 0.5544], ["O", "4b", 0.0483, 0.2949, 0.3225]], "relaxed_in": "r²SCAN", "starting_structure": "a calculated one from the Open Quantum Materials Database"}, "ground_state": {"method": "r²SCAN", "program": "dft", "energy_above_hull_meV_per_atom": 16, "magnetic_order": "none"}, "notes_on_the_results": {"notes": ["Holes, whose edge lies at the zone-boundary point k = (1, 0, −0.5): 34.5 mₑ at 12° from a, 91 at 12° from the normal to the ab plane and 170 along b, with a harmonic mean of 65. Their density-of-states mass, with all bands and valleys, is 24.8 mₑ. At the edge's own wavevector, the next band lies 0.21 eV lower. Among the states within 0.1 eV of the edge, that vertical distance falls to about 0.07 eV.", "The remaining notes are on the crystal's structure and ground state.", "The crystal's relaxation began in space group P1 with 12 atoms in the primitive cell, and ended within 0.03 Å of the higher symmetry of space group Cm."]}, "run_times": {"this_property": ["r²SCAN single point with band energies, 5 runs (12 atoms, 48 k-points): from 7 s (bands at 253 k-points) to 28 s (bands at 120 k-points) on 16 vCPUs, summing to 1.9 min.", "BoltzTraP2, band interpolation and Boltzmann transport (12 atoms, 5 bands, 456 irreducible k-points): 8 s on 4 vCPUs (AMD EPYC).", "Together these used 31 vCPU-minutes."]}}